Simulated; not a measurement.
{"formula": "Y3NS2", "space_group": "Immm", "property": "electric field gradients and quadrupole couplings", "method": {"name": "r²SCAN", "program": "dft", "known_error": "In our tests on 74 crystals, 83 quadrupole couplings of various elements lay typically 10% from the measured ones, and within 25% four times in five, though small ones can be far off."}, "notes": ["The gradients are for atoms at rest. Vzz is the tensor's principal value of largest size. A coupling is the size of eQVzz/h, for the isotope's tabulated quadrupole moment Q (Stone, IAEA, INDC(NDS)-0833, 2021). A site's number counts its element's sites in the structure's order."], "caution": "Some of these results are doubtful; see the notes after them.", "values": {"sites": {"Y1": {"Vzz_1e21_V_per_m2": -0.86, "asymmetry": 0.27}, "Y2": {"Vzz_1e21_V_per_m2": -1.48, "asymmetry": 0.93}, "N": {"Vzz_1e21_V_per_m2": 2.39, "asymmetry": 0.09, "Vzz_axis": "along b (towards a neighbouring Y)", "isotope": "14N", "quadrupole_coupling_size_MHz": 1.18, "highest_NQR_line_MHz": 0.912}, "S": {"Vzz_1e21_V_per_m2": 1.29, "asymmetry": 0.28, "isotope": "33S", "quadrupole_coupling_size_MHz": 2.17, "highest_NQR_line_MHz": 1.1}}}, "structure": {"cell": {"a": 3.658, "b": 5.365, "c": 11.578}, "sites": [["Y", "2a", 0, 0, 0], ["Y", "4i", 0, 0, 0.3604], ["N", "2d", 0.5, 0, 0.5], ["S", "4j", 0.5, 0, 0.1751]], "relaxed_in": "r²SCAN", "starting_structure": "a calculated one from the Alexandria database"}, "ground_state": {"method": "r²SCAN", "program": "dft", "energy_above_hull_meV_per_atom": 67, "magnetic_order": "none"}, "notes_on_the_results": {"notes": ["By Löwdin's projections, N's p orbital along the axis of Vzz holds 1.37 electrons, and the two across it 1.44 each on average. These counts move charge from anions to cations, so they compare only between sites with like neighbours, and to about 0.03 electron. In our tests an imbalance of under 0.2 electron followed the gradient poorly.", "At Y1, Y2 and S, a coarser mesh of k-points may change the gradient by up to a quarter, or by 0.04 × 10²¹ V/m² where it is small.", "Where the asymmetry is near 1, Vzz's sign and axis say little."]}, "run_times": {"this_property": ["r²SCAN single point with electric field gradients, 2 runs (6 atoms): 7 s (1,728 k-points) and 15 s (3,645 k-points) on 16 vCPUs (Intel Xeon).", "r²SCAN single point (6 atoms, 960 k-points): 27 s on 4 vCPUs (Intel Xeon).", "Together these used 7.7 vCPU-minutes."]}}